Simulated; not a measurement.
{"formula": "K2BiInS4", "space_group": "P2/m", "property": "spin–orbit splittings at the band edges", "method": {"name": "r²SCAN with spin–orbit coupling", "program": "dft", "known_error": "In our tests on 11 semiconductors with no atom heavier than tellurium, r²SCAN's split-off energies were typically 5% under the measured ones (in Carrier and Wei, arXiv:cond-mat/0403409), while its gaps are usually too narrow, and its spin splittings have had only one test against measurement (Sakano et al., arXiv:1205.3005)."}, "notes": ["The bands, and so the gap, were made self-consistent with spin–orbit coupling, with no atom moved.", "The crystal has an inversion, which with time reversal keeps every level twofold, so no band's spins are split.", "Coordinates of k are in the reciprocal axes of the conventional cell."], "caution": "The crystal's structure or ground state is in some doubt; see the notes after the results.", "values": {"r²SCAN_gap_without_the_coupling_eV": 1.74, "r²SCAN_gap_with_the_coupling_eV": 1.72, "valence_top_at": "near k = (0.5, 0.09, 0)", "conduction_bottom_at": "Γ", "valence_spin_splitting_meV": 0, "valence_spin_splitting_coefficient_α_eV_Å": 0, "conduction_spin_splitting_meV": 0, "conduction_spin_splitting_coefficient_α_eV_Å": 0}, "structure": {"cell": {"a": 6.962, "b": 3.989, "c": 7.642, "beta": 107.45}, "sites": [["K", "1a", 0, 0, 0], ["K", "1e", 0.5, 0.5, 0], ["Bi", "1f", 0, 0.5, 0.5], ["In", "1g", 0.5, 0, 0.5], ["S", "2m", 0.2518, 0, 0.7089], ["S", "2n", 0.2805, 0.5, 0.2994]], "relaxed_in": "r²SCAN+rVV10", "starting_structure": "a calculated one from the Alexandria database"}, "ground_state": {"method": "r²SCAN+rVV10", "program": "dft", "energy_above_hull_meV_per_atom": 22, "magnetic_order": "none"}, "notes_on_the_results": {"notes": ["Without the coupling, neither edge is a threefold level that lies clear of the other bands, so no split-off energy is given.", "The remaining notes are on the crystal's structure and ground state.", "Spin–orbit coupling narrows the gap in r²SCAN+rVV10 little, if at all. In our tests on such compounds of Pb, Bi or Po, that gap was typically 20 to 30% narrower than HSE06's, which may itself be too wide."]}, "run_times": {"this_property": ["r²SCAN single point, 2 runs (8 atoms): 5 s (50 k-points) and 19 s (200 k-points) on 4 vCPUs.", "r²SCAN single point with band energies, 3 runs (8 atoms, 50 k-points): from 12 s (bands at 17 k-points) to 25 s (bands at 117 k-points) on 4 vCPUs (Intel Xeon), summing to 55 s.", "r²SCAN+SOC single point with band energies (8 atoms, 50 k-points, with a search for the band edges over many further k-points): 14 s on 16 vCPUs (Intel Xeon).", "Together these used 9.0 vCPU-minutes."]}}